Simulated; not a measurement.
{"formula": "BiTeCl", "space_group": "P6_3mc", "property": "relaxed structure and ground state", "method": {"name": "PBE+D3", "program": "dft", "in_general": "The crystal is relaxed with density functional theory in a plane-wave PAW code, using PBE+D3, with spin. That is PBE, a GGA functional, with the D3(BJ) correction for dispersion forces. DFT starts from a learned potential's guess (PET-MAD or PET-OMat) where that lies near the starting structure, and from the starting structure too where the guess goes far. A few collinear magnetic orders are tried wherever a moment survives, and the relaxation keeps the starting symmetry unless such an order lowers it. All this is at 0 K, for perfectly ordered crystals, without zero-point energy, spin–orbit coupling or a Hubbard U.", "caveats": ["Spin–orbit coupling, which is left out, may narrow or close this gap. In our tests on 266 insulators with bismuth, pooled over methods from PBE and r²SCAN to hybrids and G₀W₀, it took 0.45 eV off the gap in the median, and up to 1.7."]}, "structure": {"cell": {"a": 4.246, "c": 12.473}, "sites": [["Bi", "2b", "1/3", "2/3", 0], ["Te", "2b", "1/3", "2/3", 0.3588], ["Cl", "2a", 0, 0, 0.1354]], "relaxed_in": "PBE+D3", "starting_structure": "a calculated one from the Materials Project", "before_relaxation": {"space_group": "P6_3mc", "cell": {"a": 4.284, "c": 13.09}, "sites": [["Bi", "2b", "1/3", "2/3", 0], ["Te", "2b", "1/3", "2/3", 0.3668], ["Cl", "2a", 0, 0, 0.126]]}}, "values": {"volume_Å3_per_atom": 32.45, "density_g_per_cm3": 6.35, "formation_energy_eV_per_atom": -0.641, "band_gap_eV": 1.21, "least_direct_gap_eV": 1.22, "magnetic_order": "none"}, "notes_on_the_results": {"notes": ["Relaxed BiTeCl: space group P6_3mc, 6 atoms in the primitive cell, 32.45 Å³ per atom, 6.35 g/cm³", "Neighbours: Bi has 3 Cl at 2.98 Å and 3 Te at 3.02 Å. Te has 3 Bi at 3.02 Å. Cl has 3 Bi at 2.98 Å.", "The strongest bonds, judged by their lengths, form layers, and the shortest contact between those is Te–Cl at 3.71 Å.", "Formation energy: −0.641 eV per atom, from rhombohedral Bi (space group R-3m), trigonal Te (space group P3_121) and Cl₂ molecules.", "Magnetism: no moments survive from a start with parallel spins.", "Band gap (PBE+D3): 1.21 eV, indirect, from a point near k = (0.03, 0.01, 0) to Γ. At their nearest, the two edges' k-points lie 0.07 Å⁻¹ apart. The least direct gap is 1.22 eV, at Γ. Spin–orbit coupling, which is left out, may narrow or close this gap. In our tests on 266 insulators with bismuth, pooled over methods from PBE and r²SCAN to hybrids and G₀W₀, it took 0.45 eV off the gap in the median, and up to 1.7. Here k is in the reciprocal axes of the conventional cell."]}, "run_times": {"this_calculation": ["PBE+D3 single point (6 atoms, 54 k-points, spin-polarised): 11 s on 4 vCPUs (AMD EPYC).", "PBE+D3 relaxation, 2 runs (6 atoms): 10 s (54 k-points, 7 steps) and 14 s (243 k-points, 5 steps) on 4 vCPUs (AMD EPYC).", "PBE+D3 single point with band energies, 3 runs (6 atoms, 54 k-points): from 4 s (bands at 3 k-points) to 7 s (bands at 14 k-points) on 4 vCPUs (AMD EPYC), summing to 18 s.", "s-dftd3, D3 dispersion energies at several volumes (6 atoms): 1 s on 4 vCPUs (AMD EPYC).", "Together these used 3.6 vCPU-minutes."]}}